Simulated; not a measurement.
{"formula": "MnTiS4", "space_group": "P2/m", "property": "orbital make-up of the electronic states", "method": {"name": "r²SCAN+rVV10, with Löwdin's projections of the states", "program": "our DFT code", "known_error": "In our tests on 61 crystals, our DFT code and VASP agreed within 0.05 eV on a centre and 1 point on a share nine times in ten, but another choice of orbitals often changes a share by 10 to 60% of itself, and typically moves a centre by 0.1 eV, or by 0.3 for an early metal's d and 0.7 for a metal's p."}, "notes": ["Our DFT code projects the states on free atoms' orbitals, made orthogonal by Löwdin's method, and our own script averages over energy, so counts and shares are approximate.", "A shell's centre is the mean energy of the middle 80% of its filled states, over all its element's atoms, and its marks are the means around their 10% and 90% points. Its count includes its share of the bonds, so a formally empty shell has one too.", "Energies are from the valence-band top, and states are counted down to −12 eV, or −17 for Ti 3d and S 3p. A shell may have gaps between its marks, so its centre is a mean and needn't be a level. Weight in a distant band can pull a mark far out, and the centre too.", "The shares of the highest filled and the lowest empty state are means over any states that are degenerate with them. Those within 0.3 eV can differ, since a flatter band nearby can outweigh that state.", "The rest of the states lies in shells that aren't named, such as most elements' outer s, or in no orbital, as between the atoms. Most metals' empty p shells aren't projected on, so their neighbours' counts and shares take in part of that weight.", "The remaining notes are on the crystal's structure and ground state.", "r²SCAN+rVV10 can choose the wrong magnetic order, or give one to a crystal that really has none."], "caution": "The crystal's structure or ground state is in some doubt; see the notes after the results.", "structure": {"cell": {"a": 5.798, "b": 3.379, "c": 5.728, "beta": 90.51}, "sites": [["Mn", "1a", 0, 0, 0], ["Ti", "1e", 0.5, 0.5, 0], ["S", "2m", 0.3246, 0, 0.7556], ["S", "2n", 0.1581, 0.5, 0.2361]], "relaxed_in": "r²SCAN+rVV10", "starting_structure": "a calculated one from the Alexandria database"}, "values": {"filled_shells": {"Mn 3d": {"electrons_per_atom": 5.3, "centre_eV": -3.78, "lower_mark_eV": -5.3, "upper_mark_eV": -2.1}, "Ti 3d": {"electrons_per_atom": 2.6, "centre_eV": null, "lower_mark_eV": null, "upper_mark_eV": -1.7}, "S 3p": {"electrons_per_atom": 4.5, "centre_eV": -3.23, "lower_mark_eV": -5.3, "upper_mark_eV": -1.2}}, "shares_within_0.3_eV_of_the_valence_band_top_percent": {"S 3p": 92, "Ti 3d": 4, "Mn 3d": 2, "the rest": 2}, "shares_within_0.3_eV_of_the_conduction_band_bottom_percent": {"Ti 3d": 42, "Mn 3d": 30, "S 3p": 22, "the rest": 5}, "shares_of_the_highest_filled_state_percent": {"S 3p": 98, "the rest": 1}, "shares_of_the_lowest_empty_state_percent": {"Ti 3d": 52, "Mn 3d": 29, "S 3p": 14, "the rest": 5}}, "ground_state": {"method": "r²SCAN+rVV10", "program": "our DFT code", "energy_above_hull_meV_per_atom": 26, "magnetic_order": "antiferromagnetic"}, "notes_on_the_results": {"notes": ["Part of Ti 3d lies far down, among the s bands, which pull its lower mark down to −8.6 eV, and can pull its centre too, which comes out at −3.42 eV, so neither is given as a value.", "The remaining notes are on the crystal's structure and ground state.", "Calculated moments can open a gap as narrow as this crystal's in one that is really a metal, as r²SCAN's do in TaSe₂, though a real gap may also be wider."]}, "run_times": {"this_property": ["Our DFT code, r²SCAN+rVV10 single point with density of states (12 atoms, 144 k-points, 784-point k-mesh for the density of states, spin-polarised): 29 s on 16 vCPUs (AMD EPYC)."]}}